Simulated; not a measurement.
{"formula": "Fr3Mn2Cl7", "space_group": "I4/mmm", "property": "band gap", "method": {"name": "HSE06, without phonons or spin–orbit coupling, but for the values that name the coupling", "program": "dft"}, "notes": ["Whether the gap is direct is judged in the zone of the magnetic cell, which is twice as large as the crystal's primitive cell and folds its bands.", "Excitations within a partly filled d shell can absorb light far below this gap.", "That is with the moments along c, and is only an estimate, since a magnet's band edges may be other states in the two methods.", "The remaining notes are on the crystal's structure and ground state.", "Nearly all the compounds of Fr from which the hull is built are copies of like elements' compounds, so a missing competing phase is likelier than usual.", "r²SCAN+U+rVV10 can choose the wrong magnetic order, or give one to a crystal that really has none."], "structure": {"cell": {"a": 5.141, "c": 27.34}, "sites": [["Fr", "2a", 0, 0, 0], ["Fr", "4e", 0, 0, 0.1839], ["Mn", "4e", 0, 0, 0.4055], ["Cl", "2b", 0, 0, 0.5], ["Cl", "4e", 0, 0, 0.3138], ["Cl", "8g", 0, 0.5, 0.0931]], "relaxed_in": "r²SCAN+U+rVV10 (U = 1.7 eV on Mn)", "starting_structure": "a guess, made by putting other elements into another crystal's structure, with its cell estimated from like compounds, by learned potentials and a fit to DFT's volumes"}, "values": {"band_gap_eV": 5.29, "gap_type": "indirect", "least_direct_gap_eV": 5.43, "band_gap_with_spin_orbit_eV": 5.28, "sizes_of_the_largest_moments_within_atomic_spheres_μB": {"Mn": 4.48}}, "ground_state": {"method": "r²SCAN+U+rVV10", "program": "dft", "energy_above_hull_meV_per_atom": 6, "band_gap_eV": 4.56, "band_gap_with_spin_orbit_eV": 4.55, "magnetic_order": "antiferromagnetic"}, "notes_on_the_results": {"notes": ["The gap with spin–orbit coupling is HSE06's, less the 0.01 eV that the coupling takes from the gap in r²SCAN+U+rVV10 on this structure."], "on_the_method": {"known_error": "We have no test on such salts of divalent manganese, and in our tests on ten ionic halides without moments, to which it gave 4 to 6 eV, HSE06 was 1.1 to 2.6 eV narrower than the measured band gap."}}, "run_times": {"this_property": ["HSE06 single point with band energies (24 atoms, 9 k-points, bands at 3 k-points, spin-polarised): 26 s on 32 vCPUs (AMD EPYC)."]}}